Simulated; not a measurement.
{"material": "amorphous Zn₅₄Ga₄₆ oxide", "nominal_atomic_percent": {"Ga": 20.63, "O": 55.16, "Zn": 24.22}, "how_its_cells_were_made": "The learned potential PET-MAD-S 1.6 cooled 6 melts of about 97 atoms (starting temperature 2800 to 3300 K) at 63 to 180 K/ps, with its pressure corrected to DFT's, to 45% of their starting temperature, and then to 300 K in a few ps. VASP, in r²SCAN+rVV10 without spin, then relaxed each glass's atoms and volume at 0 K. Springs kept the hot anions from pairing. So fast a quench leaves more disorder than a real glass has, and the composition may really crystallise or unmix.", "cell": "Number 1 of 6. One cell's values scatter about the glass's.", "atoms_in_the_cell": {"Ga": 20, "O": 54, "Zn": 24}, "structure": {"method": "A learned potential's quench, last relaxed in r²SCAN+rVV10 by our DFT code.", "cubic_cell_side_angstrom": 10.653, "positions_angstrom": {"Ga": [[7.77, 8.73, 2.42], [2.42, 3.54, 10.38], [9.24, 3.18, 4.67], [6.66, 2.23, 6.16], [7.22, 1.54, 9.57], [0.58, 8.07, 9.2], [10.62, 8.47, 1.61], [2.24, 5.88, 7.5], [9.91, 1.99, 0.67], [2.97, 9.0, 0.35], [5.35, 3.47, 1.07], [6.55, 5.34, 7.13], [7.18, 1.47, 2.87], [9.68, 0.33, 3.61], [1.8, 0.45, 2.39], [8.2, 4.48, 1.93], [4.35, 1.07, 9.91], [9.63, 5.34, 7.05], [6.54, 8.45, 7.53], [5.0, 6.77, 1.91]], "O": [[2.15, 7.5, 8.36], [10.14, 6.7, 9.68], [6.97, 7.96, 9.24], [1.42, 2.38, 9.41], [0.14, 6.74, 2.19], [6.05, 3.97, 5.98], [4.57, 1.84, 8.28], [5.03, 9.46, 7.66], [1.0, 1.82, 1.4], [3.09, 10.36, 9.71], [9.1, 1.59, 9.74], [4.02, 3.63, 3.54], [2.51, 0.99, 3.97], [5.47, 0.95, 2.58], [7.43, 1.71, 7.71], [0.37, 1.47, 7.05], [7.76, 5.75, 0.7], [6.02, 0.3, 10.26], [8.85, 1.36, 2.07], [0.17, 9.65, 8.46], [5.69, 6.14, 3.54], [1.71, 4.69, 0.94], [8.9, 8.71, 0.98], [2.97, 4.77, 8.95], [3.38, 7.22, 2.73], [6.69, 3.41, 2.41], [8.12, 5.37, 8.1], [3.16, 6.05, 5.92], [6.06, 8.42, 1.73], [2.72, 3.12, 6.36], [7.74, 2.05, 4.63], [4.27, 7.78, 10.6], [10.16, 9.94, 5.06], [5.38, 1.08, 5.48], [7.68, 9.34, 6.43], [6.66, 3.06, 10.42], [0.28, 10.03, 2.52], [5.2, 8.8, 4.45], [2.42, 10.43, 6.94], [10.56, 2.02, 4.1], [3.2, 10.06, 1.8], [8.81, 4.65, 3.66], [9.29, 3.61, 6.42], [4.88, 5.25, 0.85], [8.39, 7.61, 3.73], [0.66, 5.0, 7.64], [9.88, 6.68, 5.83], [1.23, 8.49, 0.26], [9.77, 3.83, 1.12], [7.78, 10.28, 3.5], [1.15, 4.78, 3.81], [5.49, 5.0, 8.57], [6.22, 6.96, 6.42], [3.89, 2.53, 0.38]], "Zn": [[3.27, 8.95, 7.91], [5.73, 4.31, 4.04], [1.22, 3.17, 7.65], [8.4, 7.32, 10.28], [1.45, 0.53, 8.76], [6.5, 10.12, 5.13], [4.26, 1.77, 3.88], [4.01, 7.23, 4.65], [4.31, 6.01, 9.76], [2.02, 5.96, 2.45], [10.08, 6.14, 3.95], [6.72, 7.32, 4.61], [4.82, 9.75, 2.81], [4.19, 0.52, 6.89], [2.77, 4.37, 4.85], [9.1, 8.41, 5.51], [0.5, 10.09, 6.6], [4.18, 3.61, 7.74], [10.65, 5.51, 0.44], [9.34, 1.95, 7.7], [5.9, 9.0, 10.41], [0.8, 3.39, 2.56], [7.17, 4.81, 9.75], [1.51, 1.67, 5.43]]}}, "density": {"method": "The volume that VASP's r²SCAN+rVV10 gave after the learned potential's quench.", "known_error": "It was 4% from the measured density (root mean square) in 45 oxide glasses and dense films.", "g_per_cm3": 5.26}, "thermal_conductivity": {"method": "Calculated by the harmonic theory of Allen and Feldman, in r²SCAN+rVV10 without spin, by our plane-wave PAW DFT code. That relaxed the cell's atoms again at its volume, to 0.003 eV/Å, and found its force constants by perturbation theory, at 500 eV and Γ. They were interpolated to 4×4×4 wavevectors, with the long-ranged forces of the Born charges. A mode's diffusivity sums its couplings to the others by the heat flux, and we gave that sum's delta function a Gaussian's standard deviation of 0.99 meV, which is four spacings of the lower half of the modes. The modes have Bose–Einstein statistics, and the structure is frozen at every temperature. Anharmonicity, the long free paths of sound waves, any electrons' heat and a film's interfaces are left out.", "known_error": "It usually reads low, and it failed its check on films. For about 55 bulk oxide glasses at room temperature, it gave a median 0.8 of the measured value, and 0.65 to 1.1 for eight in ten. About a quarter of those were measured as diffusivities, which we multiplied by our own heat capacities. For 19 oxide and nitride films the median was 0.8 too, but that range was 0.5 to 1.6, and it predicted the changes between one laboratory's films no better than assuming none. In–Zn and In–Ga–Zn oxides read 0.45 to 0.75, and no oxide of Hf or Zr could be checked. Other temperatures are nearly unchecked, and the cold values can be much lower still, as Si₃N₄'s was at 100 K.", "at_300_k_w_per_m_k": 0.741, "along_x_y_and_z_at_300_k_w_per_m_k": [0.722, 0.769, 0.73], "by_temperature_w_per_m_k": {"100 K": 0.456, "150 K": 0.577, "200 K": 0.653, "250 K": 0.705, "300 K": 0.741, "400 K": 0.784, "500 K": 0.808, "600 K": 0.822}}, "dielectric_response": {"method": "Perturbation theory in r²SCAN+rVV10 by our DFT code, on a shifted 2×2×2 mesh, with the ions' part from the harmonic modes at Γ. One soft mode can dominate that part in a cell.", "known_error": "These weren't themselves checked against measurements. In 356 oxide cells both constants were a median 2% above those of a method in VASP, whose static constant erred by about 25% against measured oxides. That one was 1.6 to 1.8 times too high for five of nine films with much La or Zr, and only 0.4 to 0.6 of the four highest measured constants, those of Nb₂O₅, SrTa₂O₆, LaLuO₃ and a bismuth borate.", "electronic_dielectric_constant": 3.77, "static_dielectric_constant": 12.6, "mean_born_charges_e": {"Ga": 2.87, "O": -1.98, "Zn": 2.07}}, "notes_on_the_results": {"remarks": ["1 of the 6 melts showed Bragg peaks at first, and ended amorphous only when cooled again, faster."]}, "run_times": ["r²SCAN+rVV10 relaxation, perturbation theory with a field and Allen–Feldman sums in our DFT code (98 atoms): 553 s on 16 vCPUs (AMD EPYC)."]}